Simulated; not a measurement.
{"material": "amorphous La₀.₅Sc₀.₅O₁.₂₉N₀.₁₄ on GaN", "family": "amorphous insulators on GaN and silicon carbide", "design": {"channel": "GaN", "host": "Sc", "guest": "La", "share": 0.5, "nitrogen": 0.1}, "what": "one cell of amorphous La₀.₅Sc₀.₅O₁.₂₉N₀.₁₄", "formula": "La20Sc20N6O51", "method": "Quenched from the melt with the learned potential PET-MAD, which also gave the vibrations, and relaxed with its cell in r²SCAN (our DFT code). The gap with vibrations is from one snapshot, so its difference from the gap at rest is noisy. A gap is at Γ. It passes over one filled level for every 20 anions, and up to as many empty ones that are spread over fewer than ten atoms. The optical permittivity is from r²SCAN in VASP.", "check_against_measurements": {"summary": "Barriers for holes were compared with 18 photoemission values from three groups, mostly of simple oxides on GaN. A change of insulator within one group's values was 0.63 eV off, against 1.03 eV for predicting no change, but among the metal oxides alone it was hardly better than predicting no change. Barriers for electrons failed the same check (1.6 eV off, no better than no change), and oxynitrides, the interface's own dipole and the other properties are unchecked.", "properties": {"barrier for holes": {"bar": "missed, with an error in a change of 0.63 eV, where 0.5 was allowed and predicting no change gives 1.03", "least_change_taken_as_resolved": "0.65 eV"}}, "failed": {"barrier for electrons": "an error in a change of 1.63 eV, against a bar of 0.50 and 1.60 for predicting no change"}}, "known_limit": "Against 12 measured cases on GaN and SiC, ten of this method's conduction edges were within about 0.8 eV, as often high as low. MgO's was about 3 eV too low, and that of an oxide of Al and Ti 1.5 eV too high. So a change in the barrier for electrons between insulators was no better than predicting none.", "caveats": ["By our own rule, a cell is partly crystallised if its cations' strongest Bragg peak is over half a perfect crystal's. Glassy ones have 0.15 to 0.4 of it, and some lie between.", "The hybrid's gaps of these glasses can miss those of real films by about 2 eV either way. Silica's is 9.9 eV against a measured 8.9 (Afanas'ev and Stesmans, 2000), and MgO's barriers on GaN are 2.3 eV for holes and 0.1 for electrons, against a measured 1.2 and 2.8 (Supardan and colleagues, 2019)."], "quench_ps": 14.4, "partly_crystallised": false, "density_g_cm3": 4.884, "optical_permittivity_zz": 4.288, "gap_ev": {"r2scan": 2.962, "hse06": 3.801, "dielectric_dependent_pbe0": 4.409, "dielectric_dependent_pbe0_with_vibrations": 4.367}, "cations": {"La": {"anions_around": 6.35, "median_bond_angstrom": 2.453}, "Sc": {"anions_around": 5.35, "median_bond_angstrom": 2.096}}, "largest_force_left_ev_angstrom": 0.044, "structure_from_learned_potential": {"lattice_angstrom": [[11.575, 0.0, 0.0], [0.0, 11.575, 0.0], [0.0, 0.0, 11.575]], "sites_fractional": [["La", 0.1602, 0.7735, 0.3355], ["O", 0.3932, 0.4627, 0.2206], ["N", 0.769, 0.3597, 0.0077], ["Sc", 0.9137, 0.9932, 0.4315], ["La", 0.2712, 0.4988, 0.3742], ["Sc", 0.7033, 0.5678, 0.4299], ["Sc", 0.5073, 0.5967, 0.2301], ["La", 0.8924, 0.1917, 0.6504], ["O", 0.193, 0.8487, 0.7007], ["O", 0.0254, 0.3399, 0.6024], ["O", 0.7423, 0.5838, 0.8257], ["La", 0.121, 0.0236, 0.8169], ["O", 0.6931, 0.1351, 0.5789], ["Sc", 0.4971, 0.6566, 0.9567], ["O", 0.283, 0.2945, 0.8321], ["Sc", 0.9756, 0.5211, 0.3188], ["La", 0.2677, 0.0586, 0.2905], ["O", 0.9912, 0.7883, 0.1981], ["La", 0.382, 0.8815, 0.0721], ["Sc", 0.6212, 0.7157, 0.7225], ["O", 0.8064, 0.8264, 0.03], ["O", 0.7602, 0.8387, 0.739], ["Sc", 0.1314, 0.2808, 0.1684], ["O", 0.7671, 0.4226, 0.5108], ["Sc", 0.049, 0.6489, 0.1084], ["La", 0.6221, 0.0812, 0.2007], ["O", 0.6228, 0.6955, 0.3337], ["O", 0.5394, 0.0213, 0.0336], ["Sc", 0.6573, 0.4423, 0.8921], ["La", 0.906, 0.7451, 0.5556], ["La", 0.9804, 0.9593, 0.1011], ["O", 0.8176, 0.0845, 0.0412], ["Sc", 0.1581, 0.9604, 0.5575], ["O", 0.2076, 0.9047, 0.1828], ["La", 0.789, 0.7353, 0.2104], ["La", 0.3987, 0.9139, 0.7462], ["O", 0.0107, 0.0289, 0.6421], ["La", 0.3971, 0.4314, 0.7306], ["O", 0.0356, 0.3341, 0.0359], ["N", 0.0365, 0.8711, 0.4531], ["La", 0.8838, 0.7158, 0.8712], ["O", 0.8499, 0.0175, 0.2707], ["O", 0.5822, 0.5149, 0.0472], ["O", 0.7566, 0.1177, 0.8083], ["O", 0.7347, 0.2488, 0.2593], ["Sc", 0.6817, 0.9556, 0.6232], ["Sc", 0.8985, 0.1926, 0.2695], ["O", 0.5081, 0.7286, 0.1179], ["O", 0.8554, 0.635, 0.3892], ["N", 0.9566, 0.5919, 0.685], ["O", 0.9916, 0.1985, 0.8377], ["O", 0.7562, 0.3476, 0.7552], ["Sc", 0.0921, 0.2722, 0.447], ["O", 0.5151, 0.5738, 0.7977], ["Sc", 0.914, 0.4573, 0.0334], ["La", 0.6886, 0.9559, 0.9165], ["O", 0.5357, 0.2535, 0.1242], ["N", 0.896, 0.5681, 0.1644], ["O", 0.0425, 0.8601, 0.9193], ["O", 0.2298, 0.3024, 0.3148], ["N", 0.5435, 0.8459, 0.6132], ["O", 0.1767, 0.123, 0.462], ["O", 0.1301, 0.5699, 0.2346], ["O", 0.5128, 0.306, 0.6096], ["O", 0.2092, 0.5227, 0.7383], ["Sc", 0.8392, 0.2112, 0.9309], ["O", 0.9342, 0.1711, 0.4381], ["La", 0.3484, 0.1976, 0.554], ["La", 0.6422, 0.2859, 0.4444], ["O", 0.4615, 0.9673, 0.2597], ["La", 0.172, 0.6985, 0.8327], ["N", 0.0268, 0.5771, 0.9474], ["La", 0.4161, 0.1768, 0.9456], ["O", 0.0576, 0.1318, 0.2005], ["O", 0.2722, 0.0596, 0.6705], ["O", 0.3772, 0.6692, 0.3456], ["Sc", 0.6202, 0.2146, 0.7314], ["O", 0.0909, 0.5801, 0.4555], ["O", 0.3323, 0.7156, 0.9448], ["Sc", 0.6571, 0.3795, 0.1468], ["O", 0.782, 0.9057, 0.4955], ["O", 0.5521, 0.8, 0.8711], ["O", 0.0026, 0.3464, 0.3011], ["Sc", 0.3979, 0.2947, 0.2255], ["O", 0.2474, 0.374, 0.5403], ["O", 0.3062, 0.9994, 0.9178], ["La", 0.1063, 0.3708, 0.8488], ["O", 0.2893, 0.2103, 0.1156], ["O", 0.7076, 0.6309, 0.5923], ["La", 0.48, 0.8294, 0.4133], ["O", 0.458, 0.2021, 0.3644], ["O", 0.2865, 0.9071, 0.4372], ["Sc", 0.8029, 0.4983, 0.672], ["O", 0.5342, 0.3199, 0.8497], ["O", 0.6202, 0.4638, 0.3055], ["Sc", 0.0893, 0.5021, 0.6086], ["O", 0.5252, 0.073, 0.7734]]}, "structure_after_r2scan": {"lattice_angstrom": [[11.456, 0.222, -0.267], [0.222, 11.512, 0.37], [-0.267, 0.37, 11.825]], "sites_fractional": [["La", 0.1476, 0.7742, 0.3524], ["O", 0.3953, 0.4608, 0.2224], ["N", 0.771, 0.3489, 0.0288], ["Sc", 0.8941, 0.9898, 0.4016], ["La", 0.2647, 0.4973, 0.363], ["Sc", 0.7037, 0.5588, 0.4328], ["Sc", 0.5019, 0.6003, 0.2401], ["La", 0.8997, 0.2041, 0.6331], ["O", 0.2114, 0.8579, 0.7088], ["O", 0.0409, 0.3402, 0.5267], ["O", 0.7413, 0.575, 0.8223], ["La", 0.1635, 0.1058, 0.8033], ["O", 0.6999, 0.1282, 0.5925], ["Sc", 0.5129, 0.6652, 0.9512], ["O", 0.2708, 0.2851, 0.8298], ["Sc", 0.9691, 0.5273, 0.316], ["La", 0.265, 0.0485, 0.3013], ["O", 0.9838, 0.7969, 0.2198], ["La", 0.3779, 0.8813, 0.0826], ["Sc", 0.6272, 0.7079, 0.7208], ["O", 0.823, 0.8334, 0.0299], ["O", 0.791, 0.8179, 0.7165], ["Sc", 0.1217, 0.2673, 0.1585], ["O", 0.7643, 0.405, 0.5277], ["Sc", 0.0344, 0.6638, 0.1044], ["La", 0.601, 0.0718, 0.229], ["O", 0.6149, 0.6926, 0.3397], ["O", 0.5464, 0.013, 0.0566], ["Sc", 0.6586, 0.4358, 0.898], ["La", 0.9056, 0.7324, 0.5584], ["La", 0.0023, 0.9472, 0.0941], ["O", 0.8599, 0.1032, 0.0378], ["Sc", 0.1549, 0.9649, 0.5659], ["O", 0.2026, 0.9055, 0.1876], ["La", 0.7792, 0.7545, 0.2169], ["La", 0.4129, 0.9191, 0.7611], ["O", 0.0378, 0.0581, 0.6582], ["La", 0.3946, 0.4348, 0.7275], ["O", 0.0163, 0.3017, 0.0237], ["N", 0.026, 0.8769, 0.4703], ["La", 0.87, 0.7046, 0.8873], ["O", 0.8169, 0.0079, 0.2421], ["O", 0.5777, 0.5079, 0.032], ["O", 0.7768, 0.1172, 0.815], ["O", 0.7188, 0.2379, 0.256], ["Sc", 0.6978, 0.946, 0.6164], ["Sc", 0.8656, 0.18, 0.1885], ["O", 0.5133, 0.7226, 0.1141], ["O", 0.8508, 0.63, 0.393], ["N", 0.9638, 0.5519, 0.6865], ["O", 0.9981, 0.2437, 0.8058], ["O", 0.759, 0.3419, 0.776], ["Sc", 0.0495, 0.2416, 0.3961], ["O", 0.508, 0.5884, 0.7909], ["Sc", 0.915, 0.441, 0.0791], ["La", 0.6958, 0.9745, 0.9309], ["O", 0.52, 0.2545, 0.1254], ["N", 0.8818, 0.5882, 0.1672], ["O", 0.0618, 0.7982, 0.9732], ["O", 0.2194, 0.3013, 0.3103], ["N", 0.549, 0.8546, 0.6229], ["O", 0.1686, 0.117, 0.4556], ["O", 0.1189, 0.5826, 0.2378], ["O", 0.5128, 0.294, 0.606], ["O", 0.2131, 0.535, 0.7454], ["Sc", 0.859, 0.234, 0.9143], ["O", 0.9009, 0.1604, 0.4271], ["La", 0.3364, 0.2195, 0.5325], ["La", 0.6493, 0.2743, 0.4443], ["O", 0.4523, 0.9493, 0.2759], ["La", 0.1825, 0.7146, 0.8358], ["N", 0.0136, 0.5544, 0.9716], ["La", 0.426, 0.1831, 0.9541], ["O", 0.0472, 0.128, 0.2257], ["O", 0.2949, 0.0751, 0.6616], ["O", 0.3735, 0.6639, 0.3435], ["Sc", 0.6253, 0.2107, 0.7362], ["O", 0.0894, 0.5933, 0.4582], ["O", 0.3559, 0.7523, 0.9235], ["Sc", 0.6419, 0.3766, 0.1497], ["O", 0.766, 0.904, 0.4732], ["O", 0.6003, 0.7937, 0.873], ["O", 0.9782, 0.3577, 0.2483], ["Sc", 0.3854, 0.2922, 0.2228], ["O", 0.2789, 0.4172, 0.5534], ["O", 0.314, 0.0127, 0.9247], ["La", 0.0901, 0.4143, 0.8572], ["O", 0.2801, 0.2017, 0.1186], ["O", 0.7004, 0.6227, 0.5884], ["La", 0.4765, 0.8135, 0.434], ["O", 0.4571, 0.1938, 0.3602], ["O", 0.2813, 0.897, 0.4489], ["Sc", 0.7987, 0.489, 0.6801], ["O", 0.5373, 0.3198, 0.848], ["O", 0.6253, 0.4608, 0.3071], ["Sc", 0.1045, 0.4867, 0.5947], ["O", 0.539, 0.0759, 0.807]]}, "run_times": ["r²SCAN and HSE06 on the channel's crystal in our DFT code (4 atoms): 11 s on 16 vCPUs (Intel Xeon).", "melt, quench and vibrations of the glass with PET-MAD, 6 runs (97 atoms): 1,010 to 1,946 s each on 4 vCPUs (AMD EPYC, Intel Xeon).", "r²SCAN relaxation of the glass in our DFT code, 6 runs (97 atoms): 165 to 887 s each on 16 vCPUs (Intel Xeon).", "levels of the glass in our DFT code, once with HSE06 and twice with dielectric-dependent PBE0, 6 runs (97 atoms): 393 to 632 s each on 16 vCPUs (Intel Xeon).", "melt and quench of the insulator on the channel with PET-MAD, 10 runs (279 atoms): 744 to 1,573 s each on 16 vCPUs (AMD EPYC, Intel Xeon).", "r²SCAN relaxation of the stack in our DFT code, 10 runs (369 atoms): 526 to 1,465 s each on 16 vCPUs (AMD EPYC, Intel Xeon)."]}